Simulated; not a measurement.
{"formula": "C15H11Cl2N3O2S", "space_group": "P-1", "property": "effective masses", "method": {"name": "r²SCAN+rVV10 without spin–orbit coupling or phonons, as the bare bands' conductivity masses, averaged over each edge's carriers at 300 K", "program": "The DFT code and BoltzTraP2 26.3.1"}, "notes": ["A carrier's mass is the harmonic mean over directions.", "The distance to the next band is the least at one k-point, among the states within 0.1 eV of the edge.", "A density-of-states mass gives the effective density of states at 300 K, and can lie under the conductivity mass where a band isn't parabolic.", "Values are capped at 50 mₑ. A heavier mass is only rough, and the interpolation's noise can make it far too light.", "Coordinates of k are in the reciprocal axes of the conventional cell.", "The remaining notes are on the crystal's structure and ground state.", "In a crystal of molecules, the gap in r²SCAN+rVV10 was typically 35 to 45% narrower than by G₀W₀ in our tests."], "values": {"electron_mass_mₑ": 12, "electron_masses_by_direction_mₑ": {"at 23° from a": 5.8, "at 21° from the normal to the ab plane": 16, "at 4° from b": 50}, "electron_density_of_states_mass_mₑ": 8.7, "effective_density_of_conduction_states_at_300_K_per_cm3": 6.4e+20, "conduction_bottom_at": "zone-boundary point k = (0, 0.5, −0.5)", "distance_to_the_next_conduction_band_eV": 0.01, "hole_mass_mₑ": 15, "hole_masses_by_direction_mₑ": {"at 3° from a": 6.2, "at 10° from the normal to the ab plane": 37, "at 13° from b": "over 50"}, "hole_density_of_states_mass_mₑ": 8.2, "effective_density_of_valence_states_at_300_K_per_cm3": 5.9e+20, "valence_top_at": "zone-boundary point k = (0.5, −0.5, 0)", "distance_to_the_next_valence_band_eV": 0.27}, "structure": {"cell": {"a": 7.451, "b": 10.027, "c": 11.795, "alpha": 111.1, "beta": 104.8, "gamma": 95.5}, "sites": [["C", "2i", 0.0084, 0.2749, 0.3057], ["C", "2i", 0.0206, 0.829, 0.9204], ["C", "2i", 0.084, 0.6593, 0.3177], ["C", "2i", 0.0958, 0.8112, 0.8209], ["C", "2i", 0.1667, 0.2366, 0.1076], ["C", "2i", 0.1925, 0.505, 0.865], ["C", "2i", 0.1961, 0.3389, 0.3329], ["C", "2i", 0.27, 0.7518, 0.3417], ["C", "2i", 0.2787, 0.8694, 0.3053], ["C", "2i", 0.2767, 0.3193, 0.2347], ["C", "2i", 0.3822, 0.0833, 0.6233], ["C", "2i", 0.3879, 0.1968, 0.5819], ["C", "2i", 0.4388, 0.7221, 0.4022], ["C", "2i", 0.4508, 0.9525, 0.3225], ["C", "2i", 0.479, 0.3868, 0.2709], ["H", "2i", 0.0552, 0.71, 0.6187], ["H", "2i", 0.0599, 0.5814, 0.1259], ["H", "2i", 0.1067, 0.8954, 0.018], ["H", "2i", 0.214, 0.4634, 0.6865], ["H", "2i", 0.2275, 0.2188, 0.0303], ["H", "2i", 0.281, 0.4064, 0.4309], ["H", "2i", 0.2473, 0.019, 0.6104], ["H", "2i", 0.2569, 0.2205, 0.5353], ["H", "2i", 0.4325, 0.637, 0.4383], ["H", "2i", 0.4535, 0.0454, 0.2962], ["H", "2i", 0.4415, 0.4311, 0.1059], ["O", "2i", 0.0228, 0.6553, 0.4036], ["O", "2i", 0.4053, 0.5842, 0.624], ["N", "2i", 0.0102, 0.4215, 0.8103], ["N", "2i", 0.2841, 0.5083, 0.783], ["N", "2i", 0.4663, 0.5837, 0.8212], ["S", "2i", 0.2865, 0.5933, 0.0246], ["Cl", "2i", 0.0698, 0.9211, 0.2474], ["Cl", "2i", 0.3243, 0.9055, 0.8573]], "relaxed_in": "r²SCAN+rVV10", "starting_structure": "a measured one from the Crystallography Open Database"}, "ground_state": {"method": "r²SCAN+rVV10", "program": "dft", "energy_above_hull_meV_per_atom": 304, "magnetic_order": "none"}, "notes_on_the_results": {"notes": ["Holes, whose edge lies at the zone-boundary point k = (0.5, −0.5, 0): 6.19 mₑ at 3° from a, 36.8 at 10° from the normal to the ab plane and 140 at 13° from b, with a harmonic mean of 15.3. Their density-of-states mass, with all bands and valleys, is 8.16 mₑ. At the edge's own wavevector, the next band lies 0.43 eV lower. Among the states within 0.1 eV of the edge, that vertical distance falls to about 0.27 eV.", "The remaining notes are on the crystal's structure and ground state.", "Its volume ends 5% smaller than in the measured structure from which it began. The calculation leaves out thermal and zero-point expansion."], "on_the_method": {"known_error": "We have no test on crystals of molecules or on bands as narrow as its electrons' and holes', whose masses depend strongly on the functional, and whose real carriers often hop as small polarons."}}, "run_times": {"this_property": ["r²SCAN+rVV10 single point with band energies, 5 runs (68 atoms, 12 k-points): from 12 s (bands at 1 k-point) to 2.4 min (bands at 320 k-points) on 16 vCPUs (Intel Xeon), summing to 6.8 min.", "BoltzTraP2, band interpolation and Boltzmann transport (68 atoms, 6 bands, 217 irreducible k-points): 4 s on 4 vCPUs (AMD EPYC).", "Together these used 1.8 vCPU-hours."]}}